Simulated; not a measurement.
{"formula": "Sr8As5H", "space_group": "I-4", "property": "refractive index and optical absorption", "method": {"name": "r²SCAN+rVV10 by independent particles, moved to HSE06's gap, without excitons, local fields, phonons or spin–orbit coupling", "program": "dft", "known_error": "In our tests on 54 crystals with direct gaps over 1.2 eV, it missed the refractive index measured below the gap by 3% on average, while Abbe numbers were about a quarter too high, and absorption near the edge was often only half the measured."}, "notes": ["The onsets share the error of HSE06's gap. In our tests on 150 semiconductors to which it gave 1 to 4 eV, HSE06 missed the measured gap by 0.3 eV on average, and was up to about 1 eV too narrow in ionic ones.", "Coordinates of k are in the reciprocal axes of the conventional cell.", "The remaining notes are on the crystal's structure and ground state.", "The gap in r²SCAN+rVV10 is typically 20 to 30% too narrow, by our tests."], "caution": "Some of these results are doubtful; see the notes after them.", "values": {"refractive_index_at_long_wavelengths": 2.71, "electronic_permittivity": 7.33, "refractive_index_at_589_nm": 3.27, "refractive_index_at_589_nm_by_polarisation": {"across c": 3.23, "along c": 3.37}, "birefringence_at_long_wavelengths": 0.066, "birefringence_at_589_nm": 0.138, "abbe_number": null, "onset_of_direct_absorption_at_1_per_μm_eV": 2.22, "onset_above_band_gap_eV": 0.23, "onset_of_direct_absorption_at_10_per_μm_eV": 2.47, "direct_absorption_at_589_nm_per_μm": 0, "efficiency_of_an_ideal_solar_cell_0.5_μm_thick_by_direct_absorption_percent": 15.7}, "structure": {"cell": {"a": 9.35, "c": 9.44}, "sites": [["Sr", "8g", 0.0671, 0.1798, 0.3036], ["Sr", "8g", 0.073, 0.3122, 0.9295], ["As", "2a", 0, 0, 0], ["As", "8g", 0.1313, 0.2494, 0.6178], ["H", "2c", 0, 0.5, 0.25]], "relaxed_in": "r²SCAN+rVV10", "starting_structure": "a calculated one from the Alexandria database"}, "ground_state": {"method": "r²SCAN+rVV10", "program": "dft", "energy_above_hull_meV_per_atom": 44, "magnetic_order": "none"}, "notes_on_the_results": {"notes": ["Every transition is moved up by 0.34 eV, which makes the least direct gap 2.22 eV, as in HSE06. The band gap in HSE06 is 1.99 eV, and without phonons nothing is absorbed between the two.", "The transition across r²SCAN+rVV10's least direct gap, at a point near k = (0.13, 0, 0.27), is weak: its Kane energy 2|p|²/m is 0.10 eV, as a mean over polarisations (0.14 across c and 0.02 along c). The first transition at that point whose mean Kane energy is 1 eV or more lies 0.48 eV higher.", "The polarisations' onsets lie close together: their spread, from where one reaches 1 per μm to where all do, is 0.03 eV.", "Up to 9 eV, the mean ε₂, smoothed by 0.1 eV, has a peak of 12 at 3.4 eV.", "The mean index rises by 0.6745 from 656 to 486 nm, for an Abbe number of 3.4, which doesn't count, since the crystal absorbs at or near those wavelengths.", "Sunlight (AM1.5G) offers 14.8 mA/cm² above the band gap of 1.99 eV, of which a film 500 nm thick on a mirror, with no reflection at its front, absorbs 10.1 by direct transitions. With only the radiative loss of a perfect absorber with that gap, a film's efficiency would be 15.7%.", "Spin–orbit coupling, which is left out, narrows the band gap by 0.06 eV, and may move the onsets by as much."]}, "run_times": {"this_property": ["HSE06 single point with band energies (14 atoms, 3×3×3 k-mesh, bands at 7 k-points): 59 s on 16 vCPUs (Intel Xeon).", "r²SCAN+rVV10 single point with independent-particle optics (14 atoms, 45 k-points, 191 bands, k·p interpolation between the k-points): 62 s on 4 vCPUs (AMD EPYC).", "r²SCAN+rVV10 single point with independent-particle optics (14 atoms, 45 k-points, 1 k-point for the optics, 67 empty bands): 65 s on 4 vCPUs (Intel Xeon).", "Together these used 24 vCPU-minutes."]}}